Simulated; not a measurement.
{"material": "amorphous Sn₆₅In₂₁Zn₁₄ oxide", "nominal_atomic_percent": {"In": 7.62, "O": 63.7, "Sn": 23.59, "Zn": 5.08}, "how_its_cells_were_made": "The learned potential PET-MAD-S 1.6 cooled 6 melts of about 101 atoms (starting temperature 3300 to 3800 K) at 73 to 84 K/ps, with its pressure corrected to DFT's, to 45% of their starting temperature, and then to 300 K in a few ps. VASP, in r²SCAN+rVV10 without spin, then relaxed each glass's atoms and volume at 0 K. Springs kept the hot anions from pairing. So fast a quench leaves more disorder than a real glass has, and the composition may really crystallise or unmix.", "cell": "Number 6 of 6. One cell's values scatter about the glass's.", "atoms_in_the_cell": {"In": 8, "O": 63, "Sn": 23, "Zn": 5}, "structure": {"method": "A learned potential's quench, last relaxed in r²SCAN+rVV10 by our DFT code.", "cubic_cell_side_angstrom": 10.903, "positions_angstrom": {"In": [[3.4, 8.26, 4.66], [5.88, 4.93, 3.16], [9.75, 2.83, 0.94], [0.89, 8.25, 1.86], [0.56, 2.83, 3.84], [6.33, 6.8, 9.41], [8.13, 4.01, 9.09], [4.06, 4.33, 9.26]], "O": [[7.03, 2.77, 7.42], [1.46, 0.95, 3.6], [8.31, 4.88, 6.98], [6.8, 6.9, 6.98], [2.94, 1.02, 0.04], [2.72, 9.0, 2.81], [7.23, 0.69, 2.16], [4.18, 8.38, 7.41], [8.03, 0.33, 8.13], [1.69, 1.73, 8.48], [10.01, 4.72, 1.82], [8.25, 5.97, 9.85], [3.49, 8.71, 0.13], [9.88, 3.07, 8.28], [0.18, 1.92, 10.6], [0.28, 8.93, 3.69], [7.93, 9.29, 6.07], [7.65, 4.19, 4.4], [6.1, 0.7, 10.13], [9.62, 2.2, 2.87], [0.64, 2.57, 6.02], [0.68, 7.0, 0.2], [6.87, 0.76, 4.82], [6.04, 4.82, 8.59], [3.98, 4.26, 2.38], [1.68, 6.15, 2.59], [4.31, 2.67, 7.92], [2.24, 9.96, 8.66], [7.46, 5.91, 2.3], [4.0, 1.29, 2.36], [1.24, 10.13, 0.84], [4.9, 3.14, 0.03], [5.05, 4.69, 5.17], [10.73, 10.81, 6.64], [10.39, 8.14, 6.07], [1.39, 3.31, 1.93], [10.67, 4.65, 10.3], [3.21, 1.03, 5.86], [10.55, 10.16, 9.22], [9.48, 10.65, 4.39], [5.25, 9.22, 4.94], [9.63, 7.35, 2.47], [5.11, 9.73, 1.95], [8.95, 2.18, 5.55], [9.52, 7.99, 8.48], [2.36, 4.09, 10.6], [4.46, 6.73, 3.29], [10.6, 5.58, 7.18], [7.58, 8.85, 3.11], [2.57, 6.47, 5.37], [1.48, 7.47, 8.29], [8.58, 6.79, 4.86], [4.17, 6.42, 9.53], [2.01, 9.43, 5.89], [2.15, 4.34, 7.87], [6.76, 8.8, 8.83], [5.33, 10.75, 7.26], [10.47, 4.56, 4.57], [6.57, 3.1, 2.38], [8.0, 2.77, 10.76], [2.63, 3.47, 4.7], [6.14, 7.41, 0.52], [8.79, 8.97, 0.24]], "Sn": [[3.23, 2.8, 1.14], [0.47, 9.09, 7.6], [9.27, 8.6, 4.26], [3.18, 8.11, 9.17], [0.68, 10.54, 4.79], [8.53, 9.64, 9.32], [9.96, 3.76, 6.4], [7.86, 7.7, 1.43], [7.83, 2.2, 3.73], [6.09, 8.88, 6.86], [8.7, 0.3, 6.21], [1.22, 0.3, 10.01], [2.54, 2.63, 6.77], [6.26, 10.29, 3.45], [8.97, 6.86, 6.86], [0.77, 3.35, 9.21], [0.95, 5.16, 1.01], [3.24, 10.39, 1.41], [9.08, 5.45, 3.42], [3.03, 5.28, 3.85], [5.94, 1.37, 8.28], [6.39, 1.93, 0.76], [6.39, 4.61, 6.56]], "Zn": [[3.34, 1.63, 4.08], [1.52, 6.06, 6.9], [3.41, 10.38, 7.02], [4.56, 7.77, 1.59], [10.08, 6.65, 9.92]]}}, "density": {"method": "The volume that VASP's r²SCAN+rVV10 gave after the learned potential's quench.", "known_error": "It was 4% from the measured density (root mean square) in 45 oxide glasses and dense films.", "g_per_cm3": 6.38}, "thermal_conductivity": {"method": "Calculated by the harmonic theory of Allen and Feldman, in r²SCAN+rVV10 without spin, by our plane-wave PAW DFT code. That relaxed the cell's atoms again at its volume, to 0.003 eV/Å, and found its force constants by perturbation theory, at 500 eV and Γ. They were interpolated to 4×4×4 wavevectors, with the long-ranged forces of the Born charges. A mode's diffusivity sums its couplings to the others by the heat flux, and we gave that sum's delta function a Gaussian's standard deviation of 1.1 meV, which is four spacings of the lower half of the modes. The modes have Bose–Einstein statistics, and the structure is frozen at every temperature. Anharmonicity, the long free paths of sound waves, any electrons' heat and a film's interfaces are left out.", "known_error": "It usually reads low, and it failed its check on films. For about 55 bulk oxide glasses at room temperature, it gave a median 0.8 of the measured value, and 0.65 to 1.1 for eight in ten. About a quarter of those were measured as diffusivities, which we multiplied by our own heat capacities. For 19 oxide and nitride films the median was 0.8 too, but that range was 0.5 to 1.6, and it predicted the changes between one laboratory's films no better than assuming none. In–Zn and In–Ga–Zn oxides read 0.45 to 0.75, and no oxide of Hf or Zr could be checked. Other temperatures are nearly unchecked, and the cold values can be much lower still, as Si₃N₄'s was at 100 K.", "at_300_k_w_per_m_k": 0.755, "along_x_y_and_z_at_300_k_w_per_m_k": [0.746, 0.748, 0.771], "by_temperature_w_per_m_k": {"100 K": 0.409, "150 K": 0.545, "200 K": 0.64, "250 K": 0.708, "300 K": 0.755, "400 K": 0.814, "500 K": 0.846, "600 K": 0.865}}, "dielectric_response": {"method": "Perturbation theory in r²SCAN+rVV10 by our DFT code, on a shifted 2×2×2 mesh, with the ions' part from the harmonic modes at Γ. One soft mode can dominate that part in a cell.", "known_error": "These weren't themselves checked against measurements. In 356 oxide cells both constants were a median 2% above those of a method in VASP, whose static constant erred by about 25% against measured oxides. That one was 1.6 to 1.8 times too high for five of nine films with much La or Zr, and only 0.4 to 0.6 of the four highest measured constants, those of Nb₂O₅, SrTa₂O₆, LaLuO₃ and a bismuth borate.", "electronic_dielectric_constant": 4.22, "static_dielectric_constant": 14.0, "mean_born_charges_e": {"In": 3.34, "O": -2.07, "Sn": 4.03, "Zn": 2.19}}, "run_times": ["r²SCAN+rVV10 relaxation, perturbation theory with a field and Allen–Feldman sums in our DFT code (99 atoms): 586 s on 16 vCPUs (AMD EPYC)."]}